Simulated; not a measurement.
{"formula": "K2CaNiF6", "space_group": "Fm-3m", "property": "band gap", "method": {"name": "HSE06, without phonons or spin–orbit coupling", "program": "dft", "known_error": "In our tests on 44 magnetic insulators of 3d metals, HSE06 missed the measured gap, mostly an edge of absorption, by 0.7 eV on average, and was usually too wide."}, "notes": ["Whether the gap is direct is judged in the zone of the magnetic cell, which is twice as large as the crystal's primitive cell and folds its bands.", "Excitations within a partly filled d shell can absorb light far below this gap.", "The remaining notes are on the crystal's structure and ground state.", "r²SCAN+U can choose the wrong magnetic order, or give one to a crystal that really has none."], "caution": "The crystal's structure or ground state is in some doubt; see the notes after the results.", "structure": {"cell": {"a": 8.407}, "sites": [["K", "8c", 0.25, 0.25, 0.25], ["Ca", "4a", 0, 0, 0], ["Ni", "4b", 0.5, 0.5, 0.5], ["F", "24e", 0.262, 0, 0]], "relaxed_in": "r²SCAN+U (U = 2.4 eV on Ni)", "starting_structure": "a calculated one from the Alexandria database"}, "values": {"band_gap_eV": 6.71, "gap_type": "direct", "least_direct_gap_eV": 6.71, "sizes_of_the_largest_moments_within_atomic_spheres_μB": {"Ni": 1.76}}, "ground_state": {"method": "r²SCAN+U", "program": "dft", "energy_above_hull_meV_per_atom": 21, "band_gap_eV": 5.62, "magnetic_order": "antiferromagnetic", "kind_of_order_is_decided_in_this_method": false}, "notes_on_the_results": {"notes": ["The remaining notes are on the crystal's structure and ground state.", "The magnetic order is undecided, since the lowest states are too close to rank with confidence.", "The gap depends on the order: in r²SCAN+U and on the same k-points, another state, with a net moment of 2.0 μB per formula unit, has a gap that is 0.11 eV narrower."]}, "run_times": {"this_property": ["HSE06 single point with band energies (20 atoms, 25 k-points, bands at 4 k-points, spin-polarised): 61 s on 16 vCPUs (Intel Xeon)."]}}